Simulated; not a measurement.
{"formula": "Ba3SrZn2W2O12", "space_group": "R3m", "property": "point defect", "of": {"defect": "Li on Zn's site", "site": ["Zn", "3a", 0, 0, 0.6251]}, "method": {"name": "DD-RSH-CAM supercell at one k-point, with the atoms held where r²SCAN left them after a search in PBEsol, and corrected for its size", "program": "VASP 6.6.1, with our DFT code for the band gap and the permittivities, and pydefect 0.10.1 for the correction", "known_error": "Four deep acceptors' levels were 0.4 to 1.2 eV deeper than measured."}, "notes": ["Only the nearest neighbours are listed, so longer bonds may be left out.", "The remaining notes are on the crystal's structure and ground state.", "In a wide-gap oxide of Ti, V, Nb, Ta, Mo or W, the gap in r²SCAN is typically 0 to 15% below the measured edge of absorption, by our tests."], "caution": "Some of these results are doubtful; see the notes after them.", "values": {"host_band_gap_eV": 5.56, "stable_charges": null, "transition_levels": [{"charges": "+2/-1", "above_valence_band_eV": null, "below_conduction_band_eV": null}]}, "structure": {"cell": {"a": 5.716, "c": 27.984}, "sites": [["Ba", "3a", 0, 0, 0], ["Ba", "3a", 0, 0, 0.2499], ["Ba", "3a", 0, 0, 0.4997], ["Sr", "3a", 0, 0, 0.7498], ["Zn", "3a", 0, 0, 0.1246], ["Zn", "3a", 0, 0, 0.6251], ["W", "3a", 0, 0, 0.3756], ["W", "3a", 0, 0, 0.8739], ["O", "9b", 0.1576, 0.8424, 0.8339], ["O", "9b", 0.1599, 0.8401, 0.3362], ["O", "9b", 0.1745, 0.8255, 0.0816], ["O", "9b", 0.1748, 0.8252, 0.5806]], "relaxed_in": "r²SCAN", "starting_structure": "a calculated one from the Materials Project"}, "ground_state": {"method": "r²SCAN", "program": "our DFT code", "energy_above_hull_meV_per_atom": 6, "magnetic_order": "none"}, "notes_on_the_results": {"notes": ["Charges from +3 to −1 were calculated, in a supercell of 60 atoms whose images lie 9.9 Å apart. There, at one mean-value k-point, away from Γ, VASP relaxed 15 defect structures with PBEsol, and then, with r²SCAN, the best at each charge that the defect held. A relaxation stops, often at its first step in the second functional, once it is predicted to gain under 4 meV more in the first or 8 meV in the second, and that gain is counted. One that runs out of steps may have up to 50 meV left. The size correction (after Kumagai and Oba) uses a static permittivity of 34 to 36 by axis. Of two sites it is on the one that is lowest at a charge of −1, by 0.06 eV in PBEsol. Its other charges were started only there, and on another site its levels may differ.", "VASP then ran DD-RSH-CAM on four of the defect's structures and on the perfect cell, with the atoms held. Those are the states that were stable in r²SCAN or might become so, and the hybrid hasn't tested any other charge. The valence-band top is the perfect cell's highest level, moved by r²SCAN's step from its k-point to the true top, and the gap of 5.6 eV is DD-RSH-CAM's by our DFT code. These values leave out spin–orbit coupling, which narrows the ground state's gap by 0.09 eV. DD-RSH-CAM's share of exact exchange falls from 100% at short range to 22% at long range, which is the inverse of the crystal's electronic permittivity, and is half way between at 0.3 Å. Where a band edge is made of d levels whose shell isn't full, DD-RSH-CAM's gap can be far too wide: by 1 to 3 eV in the monoxides from MnO to NiO (Liu et al., 2020, J. Phys.: Condens. Matter 32, 015502). In our tests it is 0.7 eV too wide in TiO₂, whose shell is empty, and in LiCoO₂, whose cobalt has no moment, it is 6.5 eV where HSE06 gives 4.2.", "The study in r²SCAN has these doubts. The closed shell at a charge of +1 came out unstable beside a stable open one, from whose structure it wasn't started. So a lower form or spin of it may have been missed, and its energy and levels aren't settled. The hybrid ran only on its structures, so a level beside a charge of +1 isn't settled here either.", "As the Fermi level rises through the gap, the defect's charge seems to go from +2 to −1. (+2/−1) isn't settled, and came out 1.99 eV above the valence-band top and 3.57 eV below the conduction-band bottom. It takes more than one electron at once (negative U), and there the charge +1 lies 0.62 eV higher and 0 lies 0.36 eV higher.", "Counting from the valence-band top, the study from r²SCAN's energies, in HSE06's gap of 4.5 eV, has (+2/−1) at 0.95 eV. That puts (+2/−1) 3.54 eV below HSE06's conduction-band bottom. Not all of that study's levels are settled.", "At a charge of −1, it has 6 O at 2.13 to 2.18 Å, where Zn had 6 O at 2.13 Å. At a charge of +2, with one unpaired electron and 88% of the atoms' spin on two O, it has 6 O at 1.92 to 2.28 Å, where Zn had 6 O at 2.13 Å, and lies 0.4 Å off the site, and one O atom has moved 1.7 Å off its site, and two O have formed a bond of 1.36 Å.", "At a charge of +2, DD-RSH-CAM leaves a force of 2.9 eV/Å, net of any in the perfect cell, on an atom, so that state might gain up to some tenths of an eV by relaxing."]}, "run_times": {"this_property": ["Our DFT code, r²SCAN DFPT permittivity and Born charges with their ground state (20 atoms, 32 k-points, further k-points of its own for the field's response): 35 s on 4 vCPUs (AMD EPYC 9R45).", "Our DFT code, RPA@r²SCAN dielectric matrix at one q-point with its ground state (20 atoms, 4 k-points, 1,101 empty bands, 150 eV screening cutoff): 35 s on 16 vCPUs (Intel Xeon).", "Our DFT code, DD-RSH-CAM single point (20 atoms, 25 k-points): 45 s on 16 vCPUs (AMD EPYC).", "Our DFT code, DD-RSH-CAM's screened stand-in single point with band energies (20 atoms, 25 k-points, bands at 3 k-points): 50 s on 16 vCPUs (AMD EPYC).", "Our DFT code, r²SCAN single point (20 atoms, 32 k-points): 15 s on 4 vCPUs (Intel Xeon).", "Our DFT code, HSE06 single point with band energies (20 atoms, 25 k-points, bands at 3 k-points): 63 s on 16 vCPUs (AMD EPYC).", "Our DFT code, r²SCAN single point with band energies (20 atoms, 108 k-points, bands at 4 k-points): 24 s on 4 vCPUs (Intel Xeon).", "Our DFT code, r²SCAN DFPT Γ-point phonons, permittivity and Born charges with their ground state (20 atoms, 32 k-points, further k-points of its own for the field's response): 41 s on 16 vCPUs (AMD EPYC).", "pydefect, finite-size charge corrections, 26 runs: 2 to 4 s each on 4 vCPUs, summing to 68 s.", "Its runs, timed or not, include those on the perfect crystal, and the semilocal search for the defect's structures."]}}